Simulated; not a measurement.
{"formula": "Au2O3", "space_group": "Fdd2", "property": "relaxed structure and formation energy", "method": {"name": "r²SCAN", "program": "our DFT code", "known_error": "On oxides and halides in our tests, it missed measured formation enthalpies by 0.07 eV per atom and volumes by 1% on average. Its competing phases and elements may have used any of our builds. Put on one zero, their energies agreed within 0.13 meV per atom in nine of ten, but about one magnetic run in fifty ended in another state."}, "notes": ["A learned potential took the relaxation's first steps, and DFT finished it. No distortion of lower symmetry was looked for, except any that an order of spins or orbitals brings, so the crystal may be unstable against one.", "The values with spin–orbit coupling rest on a further run, with no atom moved. All the others leave it out. In our tests on six compounds, our DFT code and VASP differed by 0.01 eV per atom on average in the coupling's effect on the formation energy.", "The hull is built from a list of measured and predicted phases of these elements, in the same method. Most of those were relaxed by a learned potential and then loosely by DFT, which in a few left the potential's cell as it was.", "In our tests the cohesive energies of 22 transition metals missed by 0.4 eV per atom on average, and a compound carries its elements' errors in proportion.", "A label such as O1 counts that element's sites, in the structure's order.", "The formation energy is relative to fcc Au and O₂ molecules.", "In our tests on compounds of Rh, Ir, Pd, Pt or Au with oxygen or a halogen, the gap in r²SCAN was typically 30 to 50% narrower than HSE06's, which may itself be too wide."], "values": {"formation_energy_eV_per_atom": -0.144, "energy_above_hull_meV_per_atom": 0, "cohesive_energy_eV_per_atom": 3.22, "band_gap_eV": 1.3, "gap_is_direct": false, "least_direct_gap_eV": 1.58, "density_g_per_cm3": 11.08, "volume_Å3_per_atom": 13.25, "magnetic_order": "none", "formation_energy_with_spin_orbit_eV_per_atom": -0.175, "band_gap_with_spin_orbit_eV": 1.28, "least_direct_gap_with_spin_orbit_eV": 1.5, "dimensions_of_bonding": 3, "is_polar": true, "nearest_neighbours_Å": {"Au–O": 1.96}, "neighbours": {"Au": "6 O (4 at 1.96 to 2.07 and 2 at 2.90 to 2.92 Å) [AuO₄ square, angles 87 to 95°; 1 more O at 3.08 Å]", "O1": "2 Au at 1.96 Å (102° apart)", "O2": "4 Au (3 at 2.01 to 2.07 and 1 at 2.90 Å)"}, "shortest_distances_of_other_pairs_Å": {"Au–Au": 3.04}, "lowest_mixture_of_other_formulas": [{"formula": "AuO", "space_group": "C2/c", "share_of_atoms": 0.8, "formation_energy_eV_per_atom": -0.116, "structure_is_from": "OQMD"}, {"formula": "O2", "space_group": "C2/m", "share_of_atoms": 0.2, "formation_energy_eV_per_atom": -0.028, "structure_is_from": "the Materials Project"}], "energy_above_that_mixture_meV_per_atom": -46}, "measured": ["Measured at an unlisted temperature: a = 10.520 Å, b = 12.827 Å and c = 3.838 Å (Jones et al., Acta Crystallographica B, 1979; COD 2105390). The relaxed volume is 2.3% larger. In the measured cell, the relaxed fractional coordinates put every atom within 0.04 Å of its measured place.", "The measured enthalpy of formation is −0.027 eV per atom, by differential scanning calorimetry, taken here to be of the form with space group Fdd2 (Ashcroft and Schwarzmann, Journal of the Chemical Society, Faraday Transactions 1, 1972).", "A measured enthalpy of formation is usually for about 298 K, and from the elements in their standard states. It includes zero-point motion and the heat that the compound and its elements take up from 0 K, which a calculated formation energy leaves out.", "Measured: density 11.33 g/cm³.", "Measured: formation enthalpy -13 kJ/mol, or -0.0269 eV/atom.", "Measured: formation enthalpy -12.98 kJ/mol, or -0.02691 eV/atom (298 K).", "Measured: formation enthalpy -12.98 kJ/mol (298 K).", "Measured: volume 12.95 Å³/atom (diffraction)."], "structure": {"cell": {"a": 10.539, "b": 12.871, "c": 3.907}, "sites": [["Au", "16b", 0.1168, 0.2045, 0], ["O", "8a", 0, 0, 0.0648], ["O", "16b", 0.0188, 0.3321, 0.1348]], "relaxed_in": "r²SCAN", "before_relaxation": {"source": "a measured one from the Crystallography Open Database", "space_group": "Fdd2", "cell": {"a": 10.52, "b": 12.827, "c": 3.838}, "sites": [["Au", "16b", 0.1171, 0.2042, 0], ["O", "8a", 0, 0, 0.0607], ["O", "16b", 0.0166, 0.3325, 0.1232]]}}, "notes_on_the_results": {"notes": ["Through its 6 O, Au shares edges with 6 Au, and corners with 6 Au (Au–O–Au 102 to 170°).", "Learned potentials relaxed some other structures of this formula and put them higher, and DFT didn't calculate them. The nearest is in space group P2_1/c, and is estimated to lie about 170 meV per atom higher.", "The relaxed crystal is itself among the listed phases, one from the Materials Project, and the Materials Project or the COD lists a sample in its space group.", "No moments survive from a start with parallel spins.", "The band gap is indirect, from a point near k = (0, 0, 0.38) to a point near k = (1, 0.58, 0.25). The least direct gap lies at a point near k = (1, 0.7, 0.3). Here k is in the reciprocal axes of the conventional cell."]}, "run_times": {"relaxation_and_ground_state": ["Our DFT code, r²SCAN single point, 3 runs (10 atoms): from 6 s (48 k-points) to 15 s (375 k-points) on 4 vCPUs (AMD EPYC), summing to 32 s.", "Our DFT code, r²SCAN relaxation (10 atoms, 81 k-points, 6 steps): 12 s on 4 vCPUs (AMD EPYC).", "Our DFT code, r²SCAN single point with band energies, 4 runs (10 atoms, 81 k-points): from 6 s (bands at 15 k-points) to 11 s (bands at 84 k-points) on 4 vCPUs (AMD EPYC), summing to 34 s.", "Our DFT code, r²SCAN+SOC single point with band energies (10 atoms, 48 k-points, bands at 13 k-points): 20 s on 4 vCPUs (AMD EPYC).", "Together these used 6.5 vCPU-minutes."]}}